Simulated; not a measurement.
{"formula": "Ca2BiAlO6", "space_group": "P2_1/c", "property": "infrared spectrum", "method": {"name": "r²SCAN, from the harmonic vibrations at Γ and the Born charges", "program": "dft", "known_error": "In our tests of r²SCAN on 200 measured infrared and Raman lines of 41 crystals, half of the frequencies were within 1.6% and nine in ten within 7%, soft ones worst, but no intensity was compared with a measurement."}, "notes": ["By symmetry, the optical modes are 12Ag + 12Bg, seen in Raman spectra alone; and 17Au + 16Bu, seen in infrared spectra alone.", "Only a few kinds of bond are examined in naming a mode's motion, so it may also stretch others.", "The lines are at their harmonic, transverse frequencies. Stability away from Γ wasn't calculated. Intensities are areas, averaged over directions and for a mole of the formula as it's written. A relative one has the largest as 100, and is null where symmetry forbids the line. Brackets give the direction of the field that is absorbed. Only the main shares of the kinetic energy are given.", "The values leave out spin–orbit coupling.", "The remaining notes are on the crystal's structure and ground state.", "The gap in r²SCAN is typically 20 to 30% too narrow, by our tests."], "caution": "Some of these results are doubtful; see the notes after them.", "structure": {"cell": {"a": 5.437, "b": 5.564, "c": 9.443, "beta": 124.83}, "sites": [["Ca", "4e", 0.2639, 0.0507, 0.751], ["Bi", "2a", 0, 0, 0], ["Al", "2d", 0.5, 0, 0.5], ["O", "4e", 0.1679, 0.0305, 0.2618], ["O", "4e", 0.2614, 0.694, 0.048], ["O", "4e", 0.3599, 0.2152, 0.0502]], "relaxed_in": "r²SCAN", "starting_structure": "a calculated one from the Alexandria database"}, "values": {"infrared_active_lines": 33, "strongest_line_cm-1": 406, "its_intensity_km_per_mol": 744, "total_intensity_km_per_mol": 8114, "highest_polar_longitudinal_frequency_cm-1": 694, "lines": [{"frequency_cm-1": 98, "symmetry": "Au (∥ b)", "relative_intensity": 0, "raman_active": false, "kinetic_energy": "Bi 68%, O 16%"}, {"frequency_cm-1": 107, "symmetry": "Bu (⊥ b)", "relative_intensity": 3, "raman_active": false, "kinetic_energy": "Bi 75%"}, {"frequency_cm-1": 148, "symmetry": "Au (∥ b)", "relative_intensity": 0, "raman_active": false, "kinetic_energy": "Bi 87%"}, {"frequency_cm-1": 154, "symmetry": "Au (∥ b)", "relative_intensity": 0, "raman_active": false, "kinetic_energy": "Ca 65%, O 18%"}, {"frequency_cm-1": 166, "symmetry": "Ag", "relative_intensity": null, "raman_active": true, "kinetic_energy": "O 77%, Ca 23%"}, {"frequency_cm-1": 170, "symmetry": "Bu (⊥ b)", "relative_intensity": 63, "raman_active": false, "kinetic_energy": "O 48%, Ca 46%"}, {"frequency_cm-1": 175, "symmetry": "Ag", "relative_intensity": null, "raman_active": true, "kinetic_energy": "Ca 86%"}, {"frequency_cm-1": 182, "symmetry": "Bg", "relative_intensity": null, "raman_active": true, "kinetic_energy": "Ca 56%, O 44%"}, {"frequency_cm-1": 186, "symmetry": "Bu (⊥ b)", "relative_intensity": 10, "raman_active": false, "kinetic_energy": "Ca 61%, Bi 16%"}, {"frequency_cm-1": 188, "symmetry": "Au (∥ b)", "relative_intensity": 12, "raman_active": false, "kinetic_energy": "Ca 64%, O 19%"}, {"frequency_cm-1": 196, "symmetry": "Ag", "relative_intensity": null, "raman_active": true, "kinetic_energy": "Ca 84%, O 16%"}, {"frequency_cm-1": 197, "symmetry": "Bg", "relative_intensity": null, "raman_active": true, "kinetic_energy": "O 56%, Ca 44%"}, {"frequency_cm-1": 206, "symmetry": "Bu (⊥ b)", "relative_intensity": 28, "raman_active": false, "kinetic_energy": "Ca 59%, O 20%, Bi 17%"}, {"frequency_cm-1": 222, "symmetry": "Bg", "relative_intensity": null, "raman_active": true, "kinetic_energy": "Ca 53%, O 47%"}, {"frequency_cm-1": 222, "symmetry": "Au (∥ b)", "relative_intensity": 2, "raman_active": false, "kinetic_energy": "Ca 50%, O 33%, Bi 15%"}, {"frequency_cm-1": 228, "symmetry": "Bg", "relative_intensity": null, "raman_active": true, "kinetic_energy": "O 57%, Ca 43%"}, {"frequency_cm-1": 236, "symmetry": "Au (∥ b)", "relative_intensity": 2, "raman_active": false, "kinetic_energy": "O 46%, Ca 24%, Bi 19%"}, {"frequency_cm-1": 244, "symmetry": "Bu (⊥ b)", "relative_intensity": 58, "raman_active": false, "kinetic_energy": "O 65%, Bi 26%"}, {"frequency_cm-1": 251, "symmetry": "Bg", "relative_intensity": null, "raman_active": true, "kinetic_energy": "Ca 74%, O 26%"}, {"frequency_cm-1": 255, "symmetry": "Au (∥ b)", "relative_intensity": 40, "raman_active": false, "kinetic_energy": "O 70%, Al 20%"}, {"frequency_cm-1": 256, "symmetry": "Bu (⊥ b)", "relative_intensity": 48, "raman_active": false, "kinetic_energy": "O 44%, Bi 27%, Ca 17%"}, {"frequency_cm-1": 264, "symmetry": "Ag", "relative_intensity": null, "raman_active": true, "kinetic_energy": "Ca 74%, O 26%"}, {"frequency_cm-1": 274, "symmetry": "Ag", "relative_intensity": null, "raman_active": true, "kinetic_energy": "O 96%"}, {"frequency_cm-1": 277, "symmetry": "Au (∥ b)", "relative_intensity": 73, "raman_active": false, "kinetic_energy": "O 84%"}, {"frequency_cm-1": 308, "symmetry": "Bu (⊥ b)", "relative_intensity": 3, "raman_active": false, "kinetic_energy": "O 65%, Ca 21%"}, {"frequency_cm-1": 310, "symmetry": "Ag", "relative_intensity": null, "raman_active": true, "kinetic_energy": "O 83%, Ca 17%"}, {"frequency_cm-1": 320, "symmetry": "Au (∥ b)", "relative_intensity": 29, "raman_active": false, "kinetic_energy": "O 47%, Al 40%"}, {"frequency_cm-1": 339, "symmetry": "Bu (⊥ b)", "relative_intensity": 53, "raman_active": false, "kinetic_energy": "O 53%, Al 28%"}, {"frequency_cm-1": 344, "symmetry": "Bu (⊥ b)", "relative_intensity": 56, "raman_active": false, "kinetic_energy": "O 58%, Al 28%"}, {"frequency_cm-1": 352, "symmetry": "Bg", "relative_intensity": null, "raman_active": true, "kinetic_energy": "O 82%, Ca 18%"}, {"frequency_cm-1": 353, "symmetry": "Au (∥ b)", "relative_intensity": 7, "raman_active": false, "kinetic_energy": "O 54%, Ca 23%, Al 18%"}, {"frequency_cm-1": 355, "symmetry": "Ag", "relative_intensity": null, "raman_active": true, "kinetic_energy": "O 90%"}, {"frequency_cm-1": 364, "symmetry": "Bg", "relative_intensity": null, "raman_active": true, "kinetic_energy": "O 95%"}, {"frequency_cm-1": 367, "symmetry": "Au (∥ b)", "relative_intensity": 37, "raman_active": false, "kinetic_energy": "O 63%, Al 32%"}, {"frequency_cm-1": 396, "symmetry": "Au (∥ b)", "relative_intensity": 68, "raman_active": false, "kinetic_energy": "Al 75%, O 18%", "motion": "stretches Al–O"}, {"frequency_cm-1": 401, "symmetry": "Bu (⊥ b)", "relative_intensity": 94, "raman_active": false, "kinetic_energy": "Al 53%, O 43%", "motion": "stretches Al–O"}, {"frequency_cm-1": 406, "symmetry": "Bu (⊥ b)", "relative_intensity": 100, "raman_active": false, "kinetic_energy": "Al 61%, O 34%", "motion": "stretches Al–O"}, {"frequency_cm-1": 407, "symmetry": "Bu (⊥ b)", "relative_intensity": 64, "raman_active": false, "kinetic_energy": "O 70%, Al 28%"}, {"frequency_cm-1": 424, "symmetry": "Ag", "relative_intensity": null, "raman_active": true, "kinetic_energy": "O 99%"}, {"frequency_cm-1": 428, "symmetry": "Bg", "relative_intensity": null, "raman_active": true, "kinetic_energy": "O 98%"}, {"frequency_cm-1": 431, "symmetry": "Ag", "relative_intensity": null, "raman_active": true, "kinetic_energy": "O 99%"}, {"frequency_cm-1": 445, "symmetry": "Bu (⊥ b)", "relative_intensity": 6, "raman_active": false, "kinetic_energy": "Al 46%, O 40%"}, {"frequency_cm-1": 445, "symmetry": "Bg", "relative_intensity": null, "raman_active": true, "kinetic_energy": "O 99%"}, {"frequency_cm-1": 453, "symmetry": "Au (∥ b)", "relative_intensity": 4, "raman_active": false, "kinetic_energy": "O 51%, Al 41%"}, {"frequency_cm-1": 494, "symmetry": "Ag", "relative_intensity": null, "raman_active": true, "kinetic_energy": "O 100%"}, {"frequency_cm-1": 501, "symmetry": "Ag", "relative_intensity": null, "raman_active": true, "kinetic_energy": "O 100%"}, {"frequency_cm-1": 507, "symmetry": "Bg", "relative_intensity": null, "raman_active": true, "kinetic_energy": "O 100%"}, {"frequency_cm-1": 507, "symmetry": "Au (∥ b)", "relative_intensity": 14, "raman_active": false, "kinetic_energy": "O 63%, Al 34%", "motion": "stretches Al–O"}, {"frequency_cm-1": 576, "symmetry": "Bu (⊥ b)", "relative_intensity": 3, "raman_active": false, "kinetic_energy": "O 96%", "motion": "stretches Al–O"}, {"frequency_cm-1": 579, "symmetry": "Au (∥ b)", "relative_intensity": 69, "raman_active": false, "kinetic_energy": "O 96%", "motion": "stretches Al–O"}, {"frequency_cm-1": 587, "symmetry": "Au (∥ b)", "relative_intensity": 6, "raman_active": false, "kinetic_energy": "O 95%"}, {"frequency_cm-1": 595, "symmetry": "Bu (⊥ b)", "relative_intensity": 75, "raman_active": false, "kinetic_energy": "O 96%", "motion": "stretches Al–O"}, {"frequency_cm-1": 598, "symmetry": "Au (∥ b)", "relative_intensity": 8, "raman_active": false, "kinetic_energy": "O 96%", "motion": "stretches Al–O"}, {"frequency_cm-1": 608, "symmetry": "Bu (⊥ b)", "relative_intensity": 53, "raman_active": false, "kinetic_energy": "O 97%", "motion": "stretches Al–O"}, {"frequency_cm-1": 629, "symmetry": "Bg", "relative_intensity": null, "raman_active": true, "kinetic_energy": "O 98%"}, {"frequency_cm-1": 687, "symmetry": "Ag", "relative_intensity": null, "raman_active": true, "kinetic_energy": "O 100%", "motion": "stretches Al–O"}, {"frequency_cm-1": 704, "symmetry": "Bg", "relative_intensity": null, "raman_active": true, "kinetic_energy": "O 99%", "motion": "stretches Al–O"}]}, "ground_state": {"method": "r²SCAN", "program": "dft", "energy_above_hull_meV_per_atom": 16, "magnetic_order": "none"}, "notes_on_the_results": {"notes": ["The second strongest line, at 401 cm⁻¹, is 94% as strong as the strongest, so a small error could make them change places.", "The Born charges, as means over directions and each element's atoms, are 2.43 for Ca, 4.37 for Bi, 3.74 for Al and −2.16 for O. A line's dipole needn't follow from the mean Born charges, since their principal values run from −2.87 to −1.69 for O."]}, "run_times": {"this_property": ["r²SCAN DFPT Γ-point phonons, permittivity and Born charges with their ground state (20 atoms, 72 k-points, further k-points of its own for the field's response): 51 s on 16 vCPUs (AMD EPYC)."]}}